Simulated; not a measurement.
{"formula": "Mg2Pt5Si3", "space_group": "Cmc2_1", "property": "electric field gradients and quadrupole couplings", "method": {"name": "r²SCAN", "program": "dft", "known_error": "These runs use's own PAW data, which differ from the ground state's."}, "notes": ["The gradients are for atoms at rest. Vzz is the tensor's principal value of largest size. A coupling is the size of eQVzz/h, for the isotope's tabulated quadrupole moment Q (Stone, IAEA, INDC(NDS)-0833, 2021). A site's number counts its element's sites in the structure's order.", "Spin–orbit coupling is left out, which can move the gradients at and beside Pt. In our tests it moved some heavy elements' by next to nothing, and Bi's in Bi₂Se₃ by over half."], "caution": "Some of these results are doubtful; see the notes after them.", "structure": {"cell": {"a": 3.937, "b": 23.729, "c": 6.527}, "sites": [["Mg", "4a", 0, 0.0211, 0], ["Mg", "4a", 0, 0.3193, 0.1078], ["Pt", "4a", 0, 0.1, 0.6097], ["Pt", "4a", 0, 0.2028, 0.8944], ["Pt", "4a", 0, 0.2115, 0.3367], ["Pt", "4a", 0, 0.3817, 0.4864], ["Pt", "4a", 0, 0.4525, 0.8319], ["Si", "4a", 0, 0.1146, 0.2351], ["Si", "4a", 0, 0.2765, 0.6233], ["Si", "4a", 0, 0.4534, 0.2046]], "relaxed_in": "r²SCAN", "starting_structure": "a calculated one from the Alexandria database"}, "values": {"sites": {"Mg1": {"Vzz_1e21_V_per_m2": 1.07, "asymmetry": 0.37, "isotope": "25Mg", "quadrupole_coupling_size_MHz": 5.14, "highest_NQR_line_MHz": 1.5}, "Mg2": {"Vzz_1e21_V_per_m2": 1.52, "asymmetry": 0.97, "isotope": "25Mg", "quadrupole_coupling_size_MHz": 7.3, "highest_NQR_line_MHz": 1.94}, "Pt1": {"Vzz_1e21_V_per_m2": 3.24, "asymmetry": 0.34, "Vzz_axis": "towards a neighbouring Si"}, "Pt2": {"Vzz_1e21_V_per_m2": 6.15, "asymmetry": 0.98}, "Pt3": {"Vzz_1e21_V_per_m2": 8.21, "asymmetry": 0.09, "Vzz_axis": "along c"}, "Pt4": {"Vzz_1e21_V_per_m2": -15.4, "asymmetry": 0.13, "Vzz_axis": "at 86° to its shortest bond (to Si)"}, "Pt5": {"Vzz_1e21_V_per_m2": 16.5, "asymmetry": 0.99}, "Si1": {"Vzz_1e21_V_per_m2": -2.04, "asymmetry": 0.37}, "Si2": {"Vzz_1e21_V_per_m2": 2.65, "asymmetry": 0.41}, "Si3": {"Vzz_1e21_V_per_m2": -2.8, "asymmetry": 0.09}}}, "ground_state": {"method": "r²SCAN", "program": "dft", "energy_above_hull_meV_per_atom": 56, "magnetic_order": "none"}, "notes_on_the_results": {"notes": ["At Pt1, a coarser mesh of k-points changes the gradient by 6%.", "By Löwdin's projections in the DFT code, Pt3's d orbitals hold 9.09 electrons, and dxy + dx²−y² − (dxz + dyz)/2 − dz² is +0.02, with z along the axis of Vzz; Pt4's d orbitals hold 9.08 electrons, and dxy + dx²−y² − (dxz + dyz)/2 − dz² is −0.06, with z along the axis of Vzz; Pt5's d orbitals hold 9.11 electrons, and dxy + dx²−y² − (dxz + dyz)/2 − dz² is −0.05, with z along the axis of Vzz. These counts move charge from anions to cations, so they compare only between sites with like neighbours, and to about 0.03 electron. A positive imbalance makes Vzz more positive, but uneven p orbitals, which aren't counted, often outweigh it.", "The gradient at Pt1, Pt2, Pt3, Pt4 and Pt5 is what is left of large parts that cancel.", "At Mg1, Mg2, Si1, Si2 and Si3, a coarser mesh of k-points may change the gradient by up to a quarter, or by 0.04 × 10²¹ V/m² where it is small.", "We haven't compared a gradient at Pt1, Pt2, Pt3, Pt4 and Pt5 with measurement, so the known error doesn't cover it.", "Where the asymmetry is near 1, Vzz's sign and axis say little."]}, "run_times": {"this_property": ["r²SCAN single point with electric field gradients (20 atoms, 864 k-points): 97 s on 16 vCPUs (Intel Xeon).", "r²SCAN single point with electric field gradients on a coarser k-mesh as a check (20 atoms, 360 k-points): 3.9 min on 4 vCPUs (Intel Xeon).", "r²SCAN single point (20 atoms, 360 k-points): 49 s on 16 vCPUs (Intel Xeon).", "Together these used 55 vCPU-minutes."]}}